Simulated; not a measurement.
{"formula": "Zn2AsAt", "space_group": "I-42d", "property": "relaxed structure and formation energy", "method": {"name": "r²SCAN+rVV10", "program": "our DFT code", "known_error": "On compounds with a large volume per atom in our tests, it missed measured formation enthalpies by 0.06 eV per atom and volumes by 1.7% on average."}, "notes": ["A learned potential took the relaxation's first steps, and DFT finished it. No distortion of lower symmetry was looked for, except any that an order of spins or orbitals brings, so the crystal may be unstable against one.", "The values with spin–orbit coupling rest on a further run, with no atom moved. All the others leave it out. In our tests on six compounds, our DFT code and VASP differed by 0.01 eV per atom on average in the coupling's effect on the formation energy.", "The hull is built from a list of measured and predicted phases of these elements, in the same method. Most of those were relaxed by a learned potential and then loosely by DFT, which in a few left the potential's cell as it was.", "Our list of phases has no other structure of this formula, so none was compared.", "Nearly all the compounds of At from which the hull is built are copies of like elements' compounds, so a missing competing phase is likelier than usual.", "Spin–orbit coupling, left out unless a result names it, is strong in At. In our r²SCAN tests it raised four astatides' formation energies by 0.2 eV per At atom, lowered KAtF₄'s by as much, and narrowed the astatides' gaps by up to 0.9 eV.", "Astatine has no stable isotope, so this crystal is radioactive.", "Its two gaps alone don't show whether spin–orbit coupling has inverted the bands.", "The gap in r²SCAN+rVV10 is typically 20 to 30% too narrow, by our tests.", "With spin–orbit coupling a gap in r²SCAN+rVV10 is usually too narrow, unless the bands are inverted, so it needn't be nearer the real one than the gap without."], "values": {"formation_energy_eV_per_atom": -0.305, "energy_above_hull_meV_per_atom": 0, "band_gap_eV": 1.2, "gap_is_direct": true, "least_direct_gap_eV": 1.2, "density_g_per_cm3": 6.19, "volume_Å3_per_atom": 27.87, "magnetic_order": "none", "formation_energy_with_spin_orbit_eV_per_atom": -0.256, "band_gap_with_spin_orbit_eV": 0.75, "least_direct_gap_with_spin_orbit_eV": 0.75, "dimensions_of_bonding": 3, "is_polar": false, "nearest_neighbours_Å": {"Zn–As": 2.37, "Zn–At": 2.95}, "neighbours": {"Zn": "2 As at 2.37 Å (129° apart) and 2 At at 2.95 Å [ZnAs₂At₂ tetrahedron, angles 93 to 129°]", "As": "4 Zn at 2.37 Å", "At": "4 Zn at 2.95 Å"}, "shortest_distances_of_other_pairs_Å": {"Zn–Zn": 3.67}, "lowest_mixture_of_other_formulas": [{"formula": "Zn3AsAt3", "space_group": "Pm", "share_of_atoms": 0.583, "formation_energy_eV_per_atom": -0.376, "structure_is_by_analogy": true}, {"formula": "Zn3As2", "space_group": "I4_1/acd", "share_of_atoms": 0.417, "formation_energy_eV_per_atom": -0.199, "structure_is_from": "the Materials Project"}], "energy_above_that_mixture_meV_per_atom": -2}, "structure": {"cell": {"a": 6.094, "c": 12.009}, "sites": [["Zn", "8d", 0.1673, 0.25, 0.125], ["As", "4a", 0, 0, 0], ["At", "4b", 0, 0, 0.5]], "relaxed_in": "r²SCAN+rVV10", "before_relaxation": {"source": "a guess, made by putting other elements into another crystal's structure, with its cell estimated from like compounds, by learned potentials and a fit to DFT's volumes", "space_group": "I-42d", "cell": {"a": 6.095, "c": 12.113}, "sites": [["Zn", "8d", 0.169, 0.25, 0.125], ["As", "4a", 0, 0, 0], ["At", "4b", 0, 0, 0.5]]}}, "notes_on_the_results": {"notes": ["The formation energy is relative to hcp Zn, grey As and solid At₂ (a calculated form, as the solid has never been made).", "The relaxed crystal is itself among the listed phases, one built by analogy with a form of Zn₂AsI.", "No moments survive from a start with parallel spins.", "The band gap is direct, at Γ."]}, "run_times": {"relaxation_and_ground_state": ["The learned potential PET-MAD, first guess at the structure, which DFT may not use (8 atoms): 14 s on 4 vCPUs (AMD EPYC).", "Our DFT code, r²SCAN+rVV10 single point, 3 runs (8 atoms): from 37 s (32 k-points) to 1.8 min (75 k-points, spin-polarised) on 4 vCPUs (Intel Xeon), summing to 3.2 min.", "Our DFT code, r²SCAN+rVV10 relaxation (8 atoms, 75 k-points, 7 steps): 3.4 min on 4 vCPUs (Intel Xeon).", "Our DFT code, r²SCAN+rVV10 single point with band energies, 2 runs (8 atoms, 75 k-points): 46 s (bands at 3 k-points) and 60 s (bands at 49 k-points) on 4 vCPUs (Intel Xeon).", "Our DFT code, r²SCAN+rVV10+SOC single point with band energies (8 atoms, 32 k-points, bands at 7 k-points): 3.0 min on 4 vCPUs (Intel Xeon).", "Our DFT code, r²SCAN+rVV10+SOC single point with band energies (8 atoms, 32 k-points, with a search for the band edges over many further k-points): 36 s on 16 vCPUs (AMD EPYC).", "Together these used 56 vCPU-minutes."]}}